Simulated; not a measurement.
{"formula": "Y2CuGe3", "space_group": "Pmm2", "property": "orbital make-up of the electronic states", "method": {"name": "r²SCAN, with Löwdin's projections of the states", "program": "our DFT code", "known_error": "In our tests on 61 crystals, our DFT code and VASP agreed within 0.05 eV on a centre and 1 point on a share nine times in ten, but another choice of orbitals often changes a share by 10 to 60% of itself, and typically moves a centre by 0.1 eV, or by 0.3 for an early metal's d and 0.7 for a metal's p."}, "notes": ["Our DFT code projects the states on free atoms' orbitals, made orthogonal by Löwdin's method, and our own script averages over energy, so counts and shares are approximate.", "A shell's centre is the mean energy of the middle 80% of its filled states, over all its element's atoms, and its marks are the means around their 10% and 90% points. Its count includes its share of the bonds, so a formally empty shell has one too.", "Energies are from the Fermi level, and states are counted down to −12 eV, or −17 for Y 4d, Ge 4s and Ge 4p. A shell may have gaps between its marks, so its centre is a mean and needn't be a level. Weight in a distant band can pull a mark far out, and the centre too.", "Densities of states are of both spins, and are converged to about 5%, except beside narrow peaks and in dips. Those at the Fermi level are averaged over about 0.1 eV, so beside a steep edge they take in its tail.", "The rest of the states lies in shells that aren't named, such as most elements' outer s, or in no orbital, as between the atoms. Most metals' empty p shells aren't projected on, so their neighbours' counts and shares take in part of that weight.", "The d shell of Y is wide enough to take in part of the neighbours' states, so its weight in the filled states and at the Fermi level can be too high."], "values": {"filled_shells": {"Y 4d": {"electrons_per_atom": 2.2, "centre_eV": -2.56, "lower_mark_eV": -8.2, "upper_mark_eV": -0.3}, "Cu 3d": {"electrons_per_atom": 9.7, "centre_eV": -3.79, "lower_mark_eV": -4.6, "upper_mark_eV": -2.7}, "Ge 4s": {"electrons_per_atom": 1.3, "centre_eV": -9.5, "lower_mark_eV": -11.9, "upper_mark_eV": -4.3}, "Ge 4p": {"electrons_per_atom": 3.0, "centre_eV": -3.63, "lower_mark_eV": -7.7, "upper_mark_eV": -1.3}}, "states_at_the_fermi_level_per_eV_per_atom": 0.38, "mean_states_per_eV_per_atom_in_ranges_from_the_fermi_level": {"−1.5 to 0 eV": 0.37, "−0.3 to 0 eV": 0.38, "0 to 0.3 eV": 0.42, "0 to 1.5 eV": 0.37}, "shares_at_the_fermi_level_percent": {"Y 4d": 62, "Ge 4p": 20, "Ge 4s": 6, "Cu 3d": 3, "the rest": 10}, "states_at_the_fermi_level_per_eV_per_atom_of_its_element": {"Y 4d": 0.7, "Cu 3d": 0.08, "Ge 4s": 0.043, "Ge 4p": 0.15}}, "structure": {"cell": {"a": 4.065, "b": 4.197, "c": 7.027}, "sites": [["Y", "1a", 0, 0, 0], ["Y", "1b", 0, 0.5, 0.4946], ["Cu", "1c", 0.5, 0, 0.6736], ["Ge", "1c", 0.5, 0, 0.3446], ["Ge", "1d", 0.5, 0.5, 0.1612], ["Ge", "1d", 0.5, 0.5, 0.814]], "relaxed_in": "r²SCAN", "starting_structure": "a calculated one from the Alexandria database"}, "ground_state": {"method": "r²SCAN", "program": "our DFT code", "energy_above_hull_meV_per_atom": 48, "magnetic_order": "none"}, "notes_on_the_results": {"notes": ["Within 1.5 eV of the Fermi level the density of states, per eV and atom and averaged over about 0.1 eV, is highest (0.50) at −1.15 eV. Within 1.5 eV of the Fermi level it is lowest (0.22) at +0.50 eV.", "The remaining notes are on the crystal's structure and ground state.", "Another structure of this formula, one from Alexandria in space group Fmmm, lies 31 meV per atom below the crystal."]}, "run_times": {"this_property": ["Our DFT code, r²SCAN single point with density of states (6 atoms, 405 k-points, 2,560-point k-mesh for the density of states): 37 s on 16 vCPUs (Intel Xeon)."]}}